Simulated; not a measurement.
{"formula": "LaYZn2As2O2", "space_group": "P4mm", "property": "point defect", "of": {"defect": "O vacancy"}, "method": {"name": "r²SCAN supercell at one k-point, searched from several starting structures in PBEsol, corrected for its size, and set against HSE06's band edges", "program": "VASP 6.6.1, with our DFT code for the band edges and the permittivity, and pydefect 0.10.1 for the correction", "known_error": "Seven anion vacancies' levels were 0.6 eV from measured ones on average; formation energies were 0.5 eV off for Schottky and Frenkel pairs, nearly all in halides, and a like calculation of neutral oxygen vacancies was 0.8 eV off."}, "notes": ["Charges from +2 to 0 were calculated, in a supercell of 64 atoms whose images lie 11.4 Å apart. There, at one mean-value k-point, away from Γ, VASP relaxed six defect structures with PBEsol, and then, with r²SCAN, the best at each charge that the defect held. A relaxation stops, often at its first step in the second functional, once it is predicted to gain under 4 meV more in the first or 8 meV in the second, and that gain is counted. One that runs out of steps may have up to 50 meV left. The size correction (after Kumagai and Oba) uses a static permittivity of 19 to 28 by axis.", "O₂ is taken as no richer than at 1000 K and 1 bar, and all else is at 0 K.", "The remaining notes are on the crystal's structure and ground state.", "The gap in r²SCAN is typically 20 to 30% too narrow, by our tests."], "caution": "Some of these results are doubtful; see the notes after them.", "values": {"host_band_gap_eV": 1.57, "stable_charges": [2, 1, 0], "further_charges_may_be_stable": true, "transition_levels": [{"charges": "+2/+1", "above_valence_band_eV": 0.46, "below_conduction_band_eV": 1.11}, {"charges": "+1/0", "above_valence_band_eV": null, "below_conduction_band_eV": null}], "formation_energy_with_fermi_level_at_valence_band_top_eV": {"+2": 0.33, "+1": 0.79, "0": 2.09}, "formation_energy_with_fermi_level_in_mid_gap_eV": 1.58, "growth_for_these_energies": {"favours_the_defect": "most", "chemical_potentials_from_elements_at_0_K_eV": {"O": -4.5}, "in_equilibrium_with": ["the phases into which the crystal would decompose, in its place", "solid LaZnAsO from the Materials Project", "solid YZnAsO from the Materials Project", "solid YAs from the Materials Project", "solid LaZn₁₃ from the Materials Project", "solid LaZn₃As₃ from the Materials Project"]}, "opposite_growth": {"chemical_potentials_from_elements_at_0_K_eV": {"O": -3.96}, "in_equilibrium_with": ["the phases into which the crystal would decompose, in its place", "solid YZnAsO from the Materials Project", "solid Zn₃As₂ from the Materials Project", "solid ZnAs₂ from the Materials Project", "solid Y₂O₃ from the Materials Project"], "adds_to_formation_energy_eV": 0.54}, "unpaired_electrons": {"+2": 0, "+1": 1, "0": 0}, "capture_of_a_carrier": {"charge_before": 2, "captures": "electron", "zero_phonon_line_eV": 1.11, "relaxation_energy_eV": 0.55, "mean_phonon_energy_meV": 31, "huang_rhys_factor": 18.0, "classical_barrier_to_nonradiative_capture_eV": 0.14, "emission_peak_if_radiative_eV": 0.56, "emission_width_at_300_K_eV": 0.42}}, "structure": {"cell": {"a": 4.014, "c": 9.005}, "sites": [["La", "1a", 0, 0, 0], ["Y", "1b", 0.5, 0.5, 0.2555], ["Zn", "2c", 0.5, 0, 0.6294], ["As", "1a", 0, 0, 0.456], ["As", "1b", 0.5, 0.5, 0.8042], ["O", "2c", 0.5, 0, 0.1415]], "relaxed_in": "r²SCAN", "starting_structure": "a calculated one from the Open Quantum Materials Database"}, "ground_state": {"method": "r²SCAN", "program": "our DFT code", "energy_above_hull_meV_per_atom": 10, "magnetic_order": "none"}, "notes_on_the_results": {"notes": ["Aligned by the mean electrostatic potential, HSE06's valence-band top lies 0.22 eV below r²SCAN's, and its conduction-band bottom 0.21 eV above r²SCAN's, whose gap is 1.14 eV with the supercell's settings. Unless it is said below, a deep level stays put while those edges move, so its depth changes by that edge's shift.", "It isn't clear whether one of its orbitals shifts with a band edge from r²SCAN to HSE06, which leaves its donor level and its acceptor level unsettled.", "At a charge of +2, its 2 nearest Y (at first 2.25 Å away) move about 0.35 Å outwards, and its 2 nearest La (at first 2.38 Å away) move about 0.15 Å outwards. At a charge of +1, with one unpaired electron and 82% of the atoms' spin on two Y and two La, its 2 nearest Y (at first 2.25 Å away) move about 0.2 Å outwards, and its 2 nearest La (at first 2.38 Å away) move about 0.05 Å outwards. At a charge of 0, its 2 nearest Y (at first 2.25 Å away) move about 0.1 Å outwards, and its 2 nearest La (at first 2.38 Å away) move about 0.05 Å outwards.", "These energies put the crystal 10 meV per atom above its competing phases of other formulas, which is within the functional's error, so it is taken as level with them, which narrows the chemical potentials' range or fixes them.", "At a charge of +2 the defect can capture an electron from the conduction-band bottom, which frees 1.11 eV. The atoms then move, by 3.4 amu^½ Å in mass-weighted distance, and give 0.55 eV to phonons, so the emission peaks at 0.56 eV. Of that relaxation, 0.16 eV is the correction for the cell's size, mostly for the ions' polarisation beyond it. The motion and its forces are only those within the cell. By the forces that set off that motion, the phonons' mean energy is 31 meV, and so the Huang–Rhys factor is 18. That makes the band 0.31 eV wide at half its height in the cold, and 0.42 eV at 300 K. The two states' parabolas cross 0.14 eV up, which is the classical barrier to capture without light. Any error in HSE06's gap passes into these energies. Stiff modes rule the phonons' mean energy, so the Huang–Rhys factor is a lower bound. In our tests in GaN, this method's emission peaks were 0.15 to 0.9 eV too low.", "No run was made at a negative charge, since the search stops where PBEsol shows no level of the defect's own for more electrons, so such a state isn't ruled out.", "These numbers aren't settled, and are only for information. Counted from the valence-band top, the runs put the level (+1/0) at 1.30 eV."]}, "run_times": {"this_property": ["Our DFT code, r²SCAN single point (8 atoms, 64 k-points): 22 s on 4 vCPUs (Intel Xeon).", "Our DFT code, HSE06 single point with band energies (8 atoms, 147 k-points, bands at 1 k-point): 1.8 min on 16 vCPUs (Intel Xeon).", "Our DFT code, r²SCAN single point with band energies (8 atoms, 128 k-points, bands at 4 k-points): 14 s on 4 vCPUs (Intel Xeon).", "Our DFT code, r²SCAN DFPT Γ-point phonons, permittivity and Born charges with their ground state (8 atoms, 144 k-points, 486-point k-mesh for the density and further k-points of its own for the field's response): 90 s on 16 vCPUs (Intel Xeon).", "pydefect, finite-size charge corrections, 8 runs: 2 to 3 s each on 4 vCPUs (AMD EPYC), summing to 21 s.", "Its runs, timed or not, include those on the perfect crystal, and any on an element, but not those behind its hull of competing phases."]}}